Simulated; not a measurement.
{"formula": "C4H5NO2S2", "space_group": "P2_12_12_1", "property": "orbital make-up of the electronic states", "method": {"name": "r²SCAN+rVV10, with Löwdin's projections of the states", "program": "our DFT code", "known_error": "In our tests on 61 crystals, our DFT code and VASP agreed within 0.05 eV on a centre and 1 point on a share nine times in ten, but another choice of orbitals often changes a share by 10 to 60% of itself, and typically moves a centre by 0.1 eV, or by 0.3 for an early metal's d and 0.7 for a metal's p."}, "notes": ["Our DFT code projects the states on free atoms' orbitals, made orthogonal by Löwdin's method, and our own script averages over energy, so counts and shares are approximate.", "A shell's centre is the mean energy of the middle 80% of its filled states, over all its element's atoms, and its marks are the means around their 10% and 90% points. Its count includes its share of the bonds, so a formally empty shell has one too.", "Energies are from the valence-band top, and states are counted down to −12 eV. A shell may have gaps between its marks, so its centre is a mean and needn't be a level. Weight in a distant band can pull a mark far out, and the centre too.", "The shares of the highest filled and the lowest empty state are means over any states that are degenerate with them. Those within 0.3 eV can differ, since a flatter band nearby can outweigh that state.", "The rest of the states lies in shells that aren't named, such as most elements' outer s, or in no orbital, as between the atoms.", "The remaining notes are on the crystal's structure and ground state.", "In a crystal of molecules, the gap in r²SCAN+rVV10 was typically 35 to 45% narrower than by G₀W₀ in our tests."], "caution": "Some of these results are doubtful; see the notes after them.", "structure": {"cell": {"a": 4.928, "b": 7.615, "c": 15.862}, "sites": [["C", "4a", 0.0284, 0.1869, 0.1266], ["C", "4a", 0.0919, 0.1793, 0.2214], ["C", "4a", 0.1753, 0.0589, 0.6315], ["C", "4a", 0.1764, 0.3412, 0.0862], ["H", "4a", 0.0795, 0.6276, 0.243], ["H", "4a", 0.0857, -0.0016, 0.0295], ["H", "4a", 0.1493, 0.5875, 0.0734], ["H", "4a", 0.1894, 0.7026, 0.3837], ["H", "4a", 0.1475, 0.3063, 0.2477], ["O", "4a", 0.0357, 0.4884, 0.0932], ["O", "4a", 0.0998, 0.6702, 0.5547], ["N", "4a", 0.1252, 0.0235, 0.0912], ["S", "4a", 0.0104, 0.7257, 0.9054], ["S", "4a", 0.1216, 0.9705, 0.7316]], "relaxed_in": "r²SCAN+rVV10", "starting_structure": "a measured one from the Crystallography Open Database"}, "values": {"filled_shells": {"C 2p": {"electrons_per_atom": 2.4, "centre_eV": -6.28, "lower_mark_eV": -10.1, "upper_mark_eV": -3.7}, "H 1s": {"electrons_per_atom": 0.6, "centre_eV": -7.16, "lower_mark_eV": -11.3, "upper_mark_eV": -3.4}, "O 2p": {"electrons_per_atom": 4.6, "centre_eV": -4.98, "lower_mark_eV": -9.2, "upper_mark_eV": -2.1}, "N 2p": {"electrons_per_atom": 3.7, "centre_eV": -6.49, "lower_mark_eV": -10.6, "upper_mark_eV": -1.1}, "S 3p": {"electrons_per_atom": 4.1, "centre_eV": -2.43, "lower_mark_eV": -6.3, "upper_mark_eV": -0.4}}, "shares_within_0.3_eV_of_the_valence_band_top_percent": {"S 3p": 89, "N 2p": 4, "C 2p": 3, "H 1s": 1, "O 2p": 1, "the rest": 3}, "shares_within_0.3_eV_of_the_conduction_band_bottom_percent": {"C 2p": 47, "S 3p": 23, "N 2p": 14, "O 2p": 4, "H 1s": 2, "the rest": 10}, "shares_of_the_highest_filled_state_percent": {"S 3p": 90, "N 2p": 4, "C 2p": 2, "H 1s": 1, "O 2p": 1, "the rest": 3}, "shares_of_the_lowest_empty_state_percent": {"C 2p": 48, "S 3p": 21, "N 2p": 15, "H 1s": 3, "O 2p": 3, "the rest": 10}}, "ground_state": {"method": "r²SCAN+rVV10", "program": "our DFT code", "energy_above_hull_meV_per_atom": 174, "magnetic_order": "none"}, "notes_on_the_results": {"notes": ["What a shell has below the lowest energy that is counted, as in the 2s bands of N, O and F, is left out, so its count can be short. That limit may run through a band here, so the marks and centres of C 2p, H 1s and N 2p may depend on it.", "The remaining notes are on the crystal's structure and ground state.", "Its volume ends 6% smaller than in the measured structure from which it began. The calculation leaves out thermal and zero-point expansion."]}, "run_times": {"this_property": ["Our DFT code, r²SCAN+rVV10 single point with density of states (56 atoms, 60 k-points, 352-point k-mesh for the density of states): 3.5 min on 16 vCPUs (Intel Xeon)."]}}